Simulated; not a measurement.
{"formula": "CsCa(CO3)F", "space_group": "P-62m", "property": "Seebeck coefficient against doping and temperature", "of": {"carriers": "holes"}, "method": {"name": "Boltzmann equation at a constant relaxation time, on r²SCAN's bands with spin–orbit coupling", "program": "The DFT code and BoltzTraP2 26.3.1", "known_error": "In our only tests with gaps over 1 eV in r²SCAN, on three oxides and TiCoSb, whose gaps reach 2.2 eV, it fell short of all 14 measured coefficients, typically by a third. Our checks add no k-points between the lines that a note describes, so a value can occasionally be off by several times what they show, above all where many bands cross near an edge, as in a supercell."}, "notes": ["Each mass is that of one parabolic band with as many holes and the same conductivity or Seebeck coefficient.", "The values without an axis are for grains of all orientations side by side.", "While one sign of carrier conducts, the coefficient depends on how the relaxation time changes with energy, and not on its length. The second set of values has scattering in proportion to the density of states, which in doped crystals missed measurements by more, nearly always falling short, and sometimes had the wrong sign.", "The highest power factor is sought among the dopings of 10¹⁷ to 10²¹ per cm³ that give the coefficient the carriers' own sign, and leave the Fermi level within 0.5 eV of the gap.", "Doping only moves the Fermi level in the static crystal's bands, which is crude at 10²¹ per cm³. Phonon drag and polarons are left out, and whether the crystal can be so doped or so heated isn't calculated.", "The remaining notes are on the crystal's structure and ground state.", "The gap in r²SCAN is typically 20 to 30% too narrow, by our tests."], "caution": "Some of these results are doubtful; see the notes after them.", "structure": {"cell": {"a": 9.282, "c": 4.549}, "sites": [["Cs", "3f", 0.279, 0, 0], ["Ca", "3g", 0.6135, 0, 0.5], ["C", "1b", 0, 0, 0.5], ["C", "2d", "1/3", "2/3", 0.5], ["O", "3g", 0.8614, 0, 0.5], ["O", "6k", 0.2068, 0.5183, 0.5], ["F", "3f", 0.6158, 0, 0]], "relaxed_in": "r²SCAN", "starting_structure": "a measured one from the Crystallography Open Database"}, "values": {"net_doping_per_cm3": [1e+18, 1e+19, 1e+20, 1e+21], "seebeck_coefficient_microvolt_per_K": {"300 K": [690, 492, 294, 101], "600 K": [728, 530, 330, 123], "900 K": [738, 539, 340, 129]}, "seebeck_coefficient_with_scattering_by_density_of_states_microvolt_per_K": {"300 K": [638, 440, 244, 62], "600 K": [702, 503, 305, 102], "900 K": [722, 524, 324, 116]}, "seebeck_coefficient_by_axis_microvolt_per_K": {"a": {"300 K": [688, 490, 292, 98], "600 K": [726, 527, 328, 120], "900 K": [736, 537, 338, 127]}, "c": {"300 K": [707, 509, 313, 128], "600 K": [746, 547, 348, 141], "900 K": [751, 552, 353, 142]}}, "conductivity_over_relaxation_time_1e18_per_ohm_m_s": {"300 K": [0.004, 0.04, 0.39, 3.0], "600 K": [0.0022, 0.022, 0.22, 1.8], "900 K": [0.0015, 0.015, 0.15, 1.2]}, "conductivity_over_relaxation_time_by_axis_1e18_per_ohm_m_s": {"a": {"300 K": [0.0054, 0.054, 0.52, 3.9], "600 K": [0.0029, 0.029, 0.29, 2.3], "900 K": [0.002, 0.02, 0.19, 1.6]}, "c": {"300 K": [0.0013, 0.013, 0.13, 1.1], "600 K": [0.00087, 0.0087, 0.086, 0.74], "900 K": [0.00063, 0.0063, 0.062, 0.54]}}, "fermi_level_below_the_valence_band_top_eV": {"300 K": [-0.15, -0.09, -0.03, 0.04], "600 K": [-0.36, -0.24, -0.12, 0.01], "900 K": [-0.58, -0.4, -0.22, -0.03]}, "conductivity_mass_in_electron_masses": {"300 K": [7.0, 7.0, 7.2, 9.5], "600 K": [13, 13, 13, 16], "900 K": [19, 19, 19, 23]}, "seebeck_mass_in_electron_masses": {"300 K": [4.6, 4.6, 4.5, 3.7], "600 K": [3.1, 3.1, 3.0, 2.3], "900 K": [2.2, 2.2, 2.2, 1.7]}, "highest_power_factor_over_relaxation_time_1e10_W_per_m_K2_s": {"300 K": 4.5, "600 K": 3.6, "900 K": 2.6}, "doping_at_that_power_factor_per_cm3": {"300 K": 4e+20, "600 K": 4e+20, "900 K": 5e+20}, "seebeck_coefficient_at_that_power_factor_microvolt_per_K": {"300 K": 188, "600 K": 202, "900 K": 203}, "gap_of_these_bands_eV": 5.2}, "ground_state": {"method": "r²SCAN", "program": "dft", "energy_above_hull_meV_per_atom": 0, "magnetic_order": "none"}, "notes_on_the_results": {"notes": ["The holes are so heavy that they may hop rather than move in bands, which the calculation assumes.", "The bands have a gap of 5.20 eV, against a gap of 5.20 eV without spin–orbit coupling.", "Within 0.3 eV of their top, the valence bands have maxima at Γ (one valley).", "The sums count the calculated bands' states within 1.2 eV of the band edges, with BoltzTraP2's limit on the Fermi function's argument (fd._FD_XMAX) set to 60. For the second set, our script finds the mean squared velocity at each energy in bins of 0.005 meV, on up to eight randomly shifted k-meshes.", "BoltzTraP2 interpolated the bands from 126 k-points that symmetry leaves distinct, and misses further points near the edges by about 1 meV. The crystal's lattice planes lie up to 8.0 Å apart, so each k-point near a band edge was put on a line of 16 across the zone, at right angles to those planes. As a check, the sums were repeated with lines of half as many, with other random shifts. That changes the given tables of Seebeck coefficients and conductivities by 1% or less, with a coefficient's size taken as at least 86 μV/K and at most 500."]}, "run_times": {"this_property": ["r²SCAN+SOC single point with band energies, 3 runs (21 atoms, 45 k-points): from 15 s (bands at 3 k-points) to 51 s (bands at 37 k-points) on 16 vCPUs (AMD EPYC), summing to 94 s.", "r²SCAN+SOC single point with band energies (21 atoms, 45 k-points, bands at 96 k-points): 4.3 min on 16 vCPUs (Intel Xeon).", "BoltzTraP2, band interpolation and Boltzmann transport, 2 runs (21 atoms, 18 bands): 22 s (72 irreducible k-points) and 24 s (126 irreducible k-points) on 4 vCPUs (Intel Xeon).", "BoltzTraP2, band interpolation and search for valleys (21 atoms, 18 bands, 36 irreducible k-points): 2 s on 4 vCPUs (Intel Xeon).", "Together these used 97 vCPU-minutes."]}}